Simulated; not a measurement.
{"formula": "La3Cu3Al8", "space_group": "Immm", "property": "orbital make-up of the electronic states", "method": {"name": "r²SCAN, with Löwdin's projections of the states", "program": "our DFT code", "known_error": "In our tests on 61 crystals, our DFT code and VASP agreed within 0.05 eV on a centre and 1 point on a share nine times in ten, but another choice of orbitals often changes a share by 10 to 60% of itself, and typically moves a centre by 0.1 eV, or by 0.3 for an early metal's d and 0.7 for a metal's p."}, "notes": ["Our DFT code projects the states on free atoms' orbitals, made orthogonal by Löwdin's method, and our own script averages over energy, so counts and shares are approximate.", "A shell's centre is the mean energy of the middle 80% of its filled states, over all its element's atoms, and its marks are the means around their 10% and 90% points. Its count includes its share of the bonds, so a formally empty shell has one too.", "Energies are from the Fermi level, and states are counted down to −12 eV, or −17 for La 5d and Al 3p. A shell may have gaps between its marks, so its centre is a mean and needn't be a level. Weight in a distant band can pull a mark far out, and the centre too.", "Densities of states are of both spins, and are converged to about 5%, except beside narrow peaks and in dips. Those at the Fermi level are averaged over about 0.1 eV, so beside a steep edge they take in its tail.", "The rest of the states lies in shells that aren't named, such as most elements' outer s, or in no orbital, as between the atoms. Most metals' empty p shells aren't projected on, so their neighbours' counts and shares take in part of that weight.", "The d shell of La is wide enough to take in part of the neighbours' states, so its weight in the filled states and at the Fermi level can be too high.", "The f shell of La is empty in the free atom, so its count is mixed in from other states, and its weight in the filled states and at the Fermi level depends much on the projection."], "values": {"filled_shells": {"La 5d": {"electrons_per_atom": 2.4, "centre_eV": -2.12, "lower_mark_eV": -5.9, "upper_mark_eV": -0.2}, "La 4f": {"electrons_per_atom": 0.1, "centre_eV": -1.8, "lower_mark_eV": -4.4, "upper_mark_eV": -0.3}, "Cu 3d": {"electrons_per_atom": 9.7, "centre_eV": -3.44, "lower_mark_eV": -4.2, "upper_mark_eV": -2.6}, "Al 3p": {"electrons_per_atom": 2.2, "centre_eV": -2.89, "lower_mark_eV": -7.4, "upper_mark_eV": -0.6}}, "states_at_the_fermi_level_per_eV_per_atom": 0.44, "mean_states_per_eV_per_atom_in_ranges_from_the_fermi_level": {"−1.5 to 0 eV": 0.54, "−0.3 to 0 eV": 0.48, "0 to 0.3 eV": 0.46, "0 to 1.5 eV": 0.42}, "shares_at_the_fermi_level_percent": {"La 5d": 47, "Al 3p": 30, "Cu 3d": 5, "La 4f": 2, "the rest": 15}, "states_at_the_fermi_level_per_eV_per_atom_of_its_element": {"La 5d": 0.97, "La 4f": 0.047, "Cu 3d": 0.11, "Al 3p": 0.23}}, "structure": {"cell": {"a": 4.418, "b": 10.044, "c": 12.563}, "sites": [["La", "2a", 0, 0, 0], ["La", "4i", 0, 0, 0.3135], ["Cu", "2d", 0.5, 0, 0.5], ["Cu", "4h", 0, 0.2243, 0.5], ["Al", "8l", 0, 0.2863, 0.1158], ["Al", "8l", 0, 0.3608, 0.3363]], "relaxed_in": "r²SCAN", "starting_structure": "a calculated one from the Alexandria database"}, "ground_state": {"method": "r²SCAN", "program": "our DFT code", "energy_above_hull_meV_per_atom": 114, "magnetic_order": "none"}, "notes_on_the_results": {"notes": ["Within 1.5 eV of the Fermi level the density of states, per eV and atom and averaged over about 0.1 eV, is highest (0.71) at −1.05 eV. Within 1.5 eV of the Fermi level it is lowest (0.33) at +0.95 eV."]}, "run_times": {"this_property": ["Our DFT code, r²SCAN single point with density of states (14 atoms, 9×9×9 k-mesh, 16×16×16 k-mesh for the density of states): 2.5 min on 16 vCPUs (Intel Xeon)."]}}